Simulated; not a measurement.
{"formula": "Cu2NpIrO8", "space_group": "Cmmm", "property": "Mössbauer parameters", "of": {"nucleus": "237Np"}, "method": {"name": "r²SCAN", "program": "dft", "known_error": "In our tests its isomer shifts missed 6 measured ones by 6 mm/s on average, of a range of 92."}, "notes": ["The parameters are for atoms at rest. They are calculated with harder PAW data than usual. Velocities are for the γ ray of 59.54 keV. They are calculated without the U, on the structure and in the magnetic order that r²SCAN+U gave. The coupling is eQVzz, for the ground level's tabulated quadrupole moment Q of +3886 mb (Stone, IAEA, INDC(NDS)-0833, 2021).", "The isomer shift is against NpAl₂, from the density at the nucleus by a straight line that is fitted to the measured shifts of 6 sites. So few sites, of which only one is in a metal, make the known error itself unsure. The one of Np(VI) was missed by 16 mm/s when it was left out of the fit. We haven't compared this nucleus's calculated couplings with measured ones.", "Spin–orbit coupling is left out, which can move the gradients at and beside Np and Ir. In our tests it moved some heavy elements' by next to nothing, and Bi's in Bi₂Se₃ by over half.", "The gradients are those of the magnetic state, whose order, uneven filling of the orbitals or slight distortion can give a site a gradient or an asymmetry that the structure's symmetry forbids.", "The line was fitted to shifts from −57 to +35 mm/s, so one outside that range may be further off.", "The remaining notes are on the crystal's structure and ground state.", "A partly filled 5f shell has several states in r²SCAN, and a calculation can end in one that is up to 0.1 eV per atom above the lowest, with another gap and another ranking of the magnetic orders.", "The ground state's moments on neptunium are the spins alone, without the orbital moments that spin–orbit coupling brings. The real moments on neptunium, and their order, may be quite different, or they may vanish.", "r²SCAN puts the filled 5f levels of neptunium too high and the empty ones too low, so the real gap may be much wider than r²SCAN's, as it was by 1.5 to 2 eV in our tests of three dioxides.", "The ground state's two gaps alone don't show whether spin–orbit coupling has inverted the bands.", "The magnetic orders were compared without spin–orbit coupling, which is strong on Ir, and can change which is lowest.", "r²SCAN+U can choose the wrong magnetic order, or give one to a crystal that really has none.", "Where Cu is beyond divalent, the gap and the moments can be false: r²SCAN with a U gave both to LaCuO₃, whose films are paramagnetic metals (Wang et al., arXiv:2504.07369, 2025)."], "caution": "The crystal's structure or ground state is in some doubt; see the notes after the results.", "values": {"sites": {"Np": {"isomer_shift_mm_per_s": -59, "quadrupole_coupling_mm_per_s": null}}}, "structure": {"cell": {"a": 6.376, "b": 7.243, "c": 6.149}, "sites": [["Cu", "4k", 0, 0, 0.257], ["Np", "2b", 0.5, 0, 0], ["Ir", "2c", 0.5, 0, 0.5], ["O", "4g", 0.1896, 0, 0], ["O", "4h", 0.2008, 0, 0.5], ["O", "8n", 0, 0.3209, 0.2656]], "relaxed_in": "r²SCAN+U (U = 3 eV on Cu)", "starting_structure": "a calculated one from the Alexandria database"}, "ground_state": {"method": "r²SCAN+U", "program": "dft", "energy_above_hull_meV_per_atom": 52, "magnetic_order": "antiferromagnetic"}, "notes_on_the_results": {"notes": ["At Np the calculation gives a quadrupole coupling eQVzz of +40.41 mm/s, from Vzz = +20.7 along b and η = 0.12, with Vzz in 10²¹ V/m².", "No quadrupole coupling is given as a value, since the f shell may be partly filled, and this calculation can't be relied on for which of its orbitals are filled.", "No hyperfine field is given, since at Np it usually comes mostly from the 5f electrons' orbital moment, which needs spin–orbit coupling.", "The remaining notes are on the crystal's structure and ground state.", "Started from a learned potential's guess instead, DFT relaxes the crystal into another form, with space group P-1 and 11.37 Å³ per atom, which is 9 meV per atom lower, and which the energy above the hull doesn't count.", "The electrons with a U may settle in several states, and this is the lowest that a search found in this cell."]}, "run_times": {"this_property": ["r²SCAN single point (24 atoms, 36 k-points, spin-polarised): 82 s on 4 vCPUs (Intel Xeon).", "r²SCAN single point (24 atoms, 300 k-points, spin-polarised): 93 s on 16 vCPUs (Intel Xeon).", "r²SCAN single point with electric field gradients, 2 runs (24 atoms, spin-polarised, 800 eV cutoff): 3.8 min (300 k-points) and 6.5 min (672 k-points) on 16 vCPUs (Intel Xeon).", "Together these used 3.3 vCPU-hours."]}}